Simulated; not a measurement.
{"formula": "Ba3CoRu2O9", "space_group": "P-3m1", "property": "lattice thermal conductivity", "of": {"temperature_K": 300}, "method": {"name": "the phonons' Boltzmann equation with three-phonon, four-phonon and isotope scattering but none by spins, and wave-like tunnelling between branches, on forces from r²SCAN+U", "program": "The DFT code, phono3py 4.13 and FourPhonon 1.3, with our own scripts for the force constants", "known_error": "In our test of r²SCAN near 300 K on 44 crystals that are bonded in three dimensions, it lay typically 13% above single crystals' measured values and 50% above polycrystals', and one in ten was off by a factor of 2. None of those was a metal or a magnet, or held hydrogen."}, "notes": ["The crystal is taken as perfectly ordered, and any mixing of its elements on one kind of site, as in a solid solution, would usually lower the conductivity, and greatly if their masses differ widely.", "The conductivity is a mean over directions, for the perfect lattice as it is at 0 K, whether or not that survives to this temperature.", "The force constants were fitted to the forces in 44 randomly displaced supercells, with Born charges found by perturbation theory with PBEsol+U, on the crystal as relaxed in that, with a U of 3.32 eV on Co and 3.5 eV on Ru.", "The strongest bonds set the cubic forces' share, which says little of a loosely held atom.", "The carriers' medians are weighted by the heat that each mode carries, and that of the free path needn't be the product of the other two. These medians follow whichever modes still carry the heat, so more scattering can raise them.", "Branches are counted from the lowest at each wavevector.", "The phonons' mesh has 567 wavevectors, and a listed mode's share of the heat is that of all its equivalent wavevectors together. The modes nearest Γ also stand for the longer waves that the mesh misses, so their shares, and those of the lowest frequencies, depend on the mesh.", "Tunnelling between branches is in the conductivity, and is left out of the shares of the heat and of the medians.", "An element's sites are numbered in the order in which the structure lists them.", "The heat capacity and the diffusivity too are the vibrations' alone.", "Wavevectors q are in the reciprocal axes of the conventional cell.", "The remaining notes are on the crystal's structure and ground state.", "r²SCAN+U can choose the wrong magnetic order, or give one to a crystal that really has none."], "caution": "The crystal's structure or ground state is in some doubt; see the notes after the results.", "structure": {"cell": {"a": 5.693, "c": 6.98}, "sites": [["Ba", "1a", 0, 0, 0], ["Ba", "2d", "1/3", "2/3", 0.3363], ["Co", "1b", 0, 0, 0.5], ["Ru", "2d", "1/3", "2/3", 0.8309], ["O", "3e", 0.5, 0, 0], ["O", "6i", 0.1731, 0.8269, 0.6756]], "relaxed_in": "r²SCAN+U (U = 2.3 eV on Co)", "starting_structure": "a calculated one from the Alexandria database"}, "values": {"conductivity_W_per_m_K": 6.3, "conductivity_by_axis_W_per_m_K": {"a": 6.5, "b": 6.5, "c": 5.9}, "isotopically_pure_conductivity_W_per_m_K": 6.4, "conductivity_in_100_nm_grains_W_per_m_K": 4.3, "conductivity_by_axis_within_one_100_nm_grain_W_per_m_K": {"a": 4.5, "b": 4.5, "c": 4.1}, "frequency_below_which_heat_is_carried_in_100_nm_grains_cm-1": {"50%": 84, "90%": 229}, "percent_of_heat_by_the_lowest_three_branches_in_100_nm_grains": 59, "lattice_thermal_diffusivity_mm2_per_s": 2.4, "isochoric_heat_capacity_MJ_per_m3_K": 2.6, "heat_carriers": {"median_free_path_nm": 37, "median_speed_km_per_s": 3.0, "median_lifetime_ps": 11, "percent_of_heat_capacity_that_carries_half_the_heat": 0.78}, "frequency_below_which_heat_is_carried_cm-1": {"50%": 66, "90%": 191}, "percent_of_heat_by_frequency_cm-1": {"0 to 50": 33, "50 to 100": 40, "100 to 150": 7, "150 to 200": 12, "200 to 250": 3, "250 to 300": 1, "over 300": 5}, "percent_of_heat_by_branch": {"1": 19, "2": 24, "3": 29, "4": 1, "5": 2, "6": 1, "7 to 45": 24}, "modes_that_carry_the_most_heat": [{"branch": 3, "at": "q = (1/9, 0, 0)", "equivalent_wavevectors": 6, "frequency_cm-1": 46, "speed_km_per_s": 5.9, "lifetime_ps": 38, "percent_of_heat": 9.0}, {"branch": 3, "at": "q = (1/9, 0, 1/7)", "equivalent_wavevectors": 6, "frequency_cm-1": 61, "speed_km_per_s": 5.6, "lifetime_ps": 20, "percent_of_heat": 3.7}, {"branch": 2, "at": "q = (1/9, 0, 0)", "equivalent_wavevectors": 6, "frequency_cm-1": 26, "speed_km_per_s": 3.4, "lifetime_ps": 42, "percent_of_heat": 3.5}, {"branch": 3, "at": "q = (0, 0, 1/7)", "equivalent_wavevectors": 2, "frequency_cm-1": 42, "speed_km_per_s": 6.0, "lifetime_ps": 42, "percent_of_heat": 3.5}, {"branch": 2, "at": "q = (0, 1/9, 1/7)", "equivalent_wavevectors": 6, "frequency_cm-1": 36, "speed_km_per_s": 3.5, "lifetime_ps": 38, "percent_of_heat": 2.7}, {"branch": 3, "at": "q = (0, 1/9, 1/7)", "equivalent_wavevectors": 6, "frequency_cm-1": 57, "speed_km_per_s": 5.3, "lifetime_ps": 16, "percent_of_heat": 2.7}, {"branch": 1, "at": "q = (0, 1/9, 1/7)", "equivalent_wavevectors": 6, "frequency_cm-1": 36, "speed_km_per_s": 3.4, "lifetime_ps": 38, "percent_of_heat": 2.6}, {"branch": 3, "at": "q = (1/9, 1/9, 1/7)", "equivalent_wavevectors": 12, "frequency_cm-1": 83, "speed_km_per_s": 4.8, "lifetime_ps": 11, "percent_of_heat": 2.4}], "heat_capacity_weighted_anharmonic_linewidth_percent_of_frequency": 1.6, "cubic_forces_at_classical_thermal_displacements_percent_of_harmonic": 17, "four_phonon_percent_of_heat_carrying_phonons_scattering": 4, "tunnelling_percent_of_conductivity": 7}, "ground_state": {"method": "r²SCAN+U", "program": "dft", "energy_above_hull_meV_per_atom": 10, "magnetic_order": "antiferromagnetic"}, "notes_on_the_results": {"notes": ["The forces are those of the antiferromagnetic state that was calculated, at 0 K. Its spins or orbitals then have less symmetry than the crystal, so the fit averages the force constants over their domains, and misses the harmonic forces by 1.1%. Heat that the spins carry is left out, and so is their scattering of phonons. That scattering would lower the lattice's part, above all where the spins are disordered. In our test at 300 K, MnF₂, MnO and MnTe, and NiO and Fe₂O₃ with a U, came out at 0.7 to 1.4 times their measured conductivities, but Cr₂O₃ at 3.4 times.", "The conductivity would be 4% higher without four-phonon scattering, and 1% higher in the relaxation-time approximation.", "Our own correction for the longest sound waves, which phono3py's mesh samples poorly, gives 14% of the conductivity.", "The grains' walls are taken to scatter every phonon. The conductivity in grains includes 0.42 W/(m K) of tunnelling, which was calculated again with the walls' scattering added to the modes' widths. The values by axis within one grain include tunnelling.", "Tunnelling isn't calculated again for the mean values without four-phonon scattering and with one isotope of each element, but is held at 0.42 W/(m K).", "By the fitted force constants, the lowest optical mode at Γ is 111 cm⁻¹, moving the atoms mostly perpendicular to c, with 92% of its kinetic energy on Ba (92% on Ba2); and the lowest mode of the waves that double the cell, at A, is 65 cm⁻¹, moving the atoms mostly perpendicular to c, with 57% of its kinetic energy on Ba (36% on Ba1 and 21% on Ba2), 26% on Ru and 17% on O. A mode can be low because its atoms are heavy, so these shares needn't show which atom is held most loosely.", "A separate calculation of its harmonic spectrum, by frozen waves, found no imaginary mode at its own wavevectors.", "The remaining notes are on the crystal's structure and ground state.", "The crystal lies 10 meV per atom above another structure of this formula, one from the Materials Project in space group P6_3/mmc.", "The crystal has moments on Ru, which has no U, and in our tests on such compounds the gap in r²SCAN+U was typically a third of HSE06's.", "The ground state leaves out spin–orbit coupling, which is strong on Ru, and can change or remove the moments, and with them the order and any gap."]}, "run_times": {"this_property": ["Drawing of randomly displaced supercells: 3 s on 4 vCPUs (AMD EPYC).", "r²SCAN+U single point, 48 runs (spin-polarised): from 92 s (90 atoms, 2×2×2 k-mesh) to 41 min (150 atoms, 6 k-points) on 16 vCPUs, summing to 5.9 h.", "PBEsol+U single point, 2 runs (30 atoms, 24 k-points, spin-polarised): 31 to 43 s each on 4 vCPUs (Intel Xeon).", "PBEsol+U search for the lowest filling of the orbitals (30 atoms, 9 k-points, spin-polarised, light settings): 3.9 min on 4 vCPUs (Intel Xeon).", "PBEsol+U relaxation, 2 runs (30 atoms, spin-polarised): 31 s (24 k-points, 7 steps) and 48 s (120 k-points, 2 steps) on 16 vCPUs (Intel Xeon).", "PBEsol+U single point with band energies, 3 runs (30 atoms, 120 k-points, spin-polarised): from 43 s (bands at 64 k-points) to 93 s (bands at 27 k-points) on 16 vCPUs (Intel Xeon), summing to 3.0 min.", "PBEsol+U DFPT permittivity and Born charges with their ground state (30 atoms, 72 k-points, further k-points of its own for the field's response, spin-polarised): 9.2 min on 16 vCPUs (Intel Xeon).", "phono3py and FourPhonon, phonon Boltzmann transport with three-phonon scattering and randomly sampled four-phonon processes, after a fit of force constants to given forces (15 atoms, 567 three-phonon q-points): 3.8 min on 16 vCPUs (AMD EPYC).", "Together these used 100 vCPU-hours."]}}